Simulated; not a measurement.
{"stack_from_the_bottom_up": "Ru(0001) | about 7.5 O atoms per nm² | Ru(0001)", "subject": "The electrical resistance and the adhesion of a join that holds foreign atoms, such as an etch, a precursor or the air leaves, as at the floor of a via in a chip's wiring.", "series": ["Conductors on both sides of about 7.5 O atoms per nm² (what changes is the conductor)", "Ru(0001) | about 7.5 O atoms per nm² | another conductor (what changes is that conductor, and with it the match of the lattices)", "O between two crystals of Ru(0001) (what changes is its amount)", "About 7.5 foreign atoms per nm² between two crystals of Ru(0001) (what changes is their element)"], "method": {"structure": "Plane-wave PAW r²SCAN in our DFT code, at 0 K, with a smooth cutoff centred on 540 eV and no spin–orbit coupling. The slab has 92 atoms and 57 Å², with vacuum beyond it and a dipole correction. Its crystals share one plane lattice, at which each bulk was relaxed along the normal. Each lead's outer planes keep that bulk's spacing, and the upper ones move as one block. The rest was relaxed with 12 k-points in the plane and 0.2 eV of Gaussian smearing, without spin.", "search": "The learned potentials PET-MAD-XS and PET-MAD proposed forms, in 2,250 relaxations and short anneals. Those varied each crystal's translation and twin, the foreign atoms' places, and the number of each lead's atoms at its face (by whole formula units), which come from or go to its bulk. The first, independent searches ended 0.00, 0.15, 0.23 and 0.30 J/m² over PET-MAD's lowest, and others went on from their forms, so a lower one may well exist. r²SCAN relaxed 14 forms, and the lowest that kept both leads' crystals whole is given. The faces, their orientation and the repeat were chosen, and the foreign atoms were kept at the join and from forming a gas's molecules, so their loss wasn't tried.", "resistance": "Landauer transmission at zero bias between two semi-infinite perfect crystals, from plane-wave PAW DFT in our DFT code, in r²SCAN, PBEsol and LAK (the meta-GGA of Lebeda, Aschebrock and Kümmel), all on one structure. The junction's potential comes from a slab of 191 atoms, with about 15 Å or more of each crystal, k-points that span 38 Å or more, a Gaussian smearing of 0.1 eV and no search for lower electronic states. Each crystal's potential comes from a bulk run of its own. The plane waves fade out smoothly around 540 eV in r²SCAN, 510 eV in PBEsol and 570 eV in LAK. The conductance per area, G, is averaged over the electrons' energies at 300 K, with the atoms at rest, and is summed over 100 inequivalent k-points in r²SCAN, on a fixed mesh of 14×14. With G₁ and G₂ the perfect crystals' ballistic conductances, the specific resistance is 1/G − (1/G₁ + 1/G₂)/2, a formula that takes the arriving electrons' directions to be randomised. 1 fΩ m² is 10⁻¹⁵ Ω m².", "adhesion": "The work of separation is the least that was found for a cut at the join, with the foreign atoms free to take any place on either face, so a fast crack may need more. The leads' atoms only relax after each such move, though that can rebuild a face. None comes from or goes to the bulk on parting, so the faces keep any vacancies of the join. The potentials relaxed 862 partings, and r²SCAN their best 6. Those came from two independent searches, whose works differed by 0.03 J/m² (1.0%). They tried other places for the foreign atoms only in cuts that ran among them or within about a plane of the nearest, though then from any depth, and only relaxed the other cuts. Each half keeps the stack's plane lattice, and was shaken and relaxed by r²SCAN, with no other search for reconstructions. The energies are single points with 28 k-points and 0.15 eV of smearing, extrapolated to none, each with a search for lower electronic states, which tries other magnetic orders in r²SCAN only. PBEsol and RPBE use r²SCAN's structures, scaled evenly to their own mean volume of the two leads."}, "checks_and_errors": {"resistance": "This method missed its lab check. On sharp joins of 27 pairs of elemental metals, the main method differed from the resistances measured in cold, mostly sputtered multilayers by a factor of 1.8 on average, with 16 too high, and several off by over threefold. A magnet counted by a quarter of the sum of its two spins' resistances. Without the 4 pairs that mix most in those samples the mean factor was 1.6. Where two pairs' measurements differ by over 75%, it ordered them rightly 83% of the time. Through a layer of h-BN it was many orders of magnitude under the one measurement, whose transferred sheet may not have been in clean contact. We found no usable measurement for a conducting liner, a residue or a compound's join. As a second code, SIESTA with TBtrans repeated 88 of our smaller junctions in PBEsol, on the same structures and by the same formula. Of those, 53 had a liner or residue, and 81 were drawn at random. It gave no result on 2 more. It hadn't finished 2 more. Our DFT code's whole resistance differed from SIESTA's by a median 1.9%, and by at most 17%.", "adhesion": "Works of adhesion missed our lab check, on 12 similar pairs, nearly all with Cu. Clean cells at 0 K differed from the measurements, most of which were made hot, by 99% of their size on average (10 too high).", "our_tests_of_these_stacks": "In 12 stacks, longer leads with refined k-points moved the resistance by under 4%, but by 9% through graphene. In eight, denser k-points moved the work by under 1%. The structure is far less sure. Nearly tied forms have differed twofold in resistance. In ten such joins a repeat of 1.6 to 2 times the area, with nearly the same amount, changed the resistance by a median 11% and by up to 33%. It changed the work by a median 11% and by up to 43%, except that the weakest join's doubled. Those changes include any misses of the searches. In 12 drawn at random, a search of twice the effort from another seed ended over 0.01 J/m² lower twice and higher twice, by up to 0.09 J/m² (about 4% of a typical work). ", "limits": "A join with foreign atoms is in the lowest form that was found with the conductors' faces free to rearrange, and not as a process would leave it. Leads of one conductor are aligned or twinned, so their clean join has no ordinary grain boundary and little or no resistance, whereas two conductors' has its own. The repeat is too small for wide islands. Semilocal functionals can make an oxide or a halide conduct too well."}, "layers_in_r²SCAN": {"lower Ru": {"crystal": "hcp", "surface_cells": 9, "principal_strains_in_the_plane_percent": [0.0, 0.0], "strain_along_the_normal_percent": 0.0}, "O": {"atoms": {"O": 4}, "atoms_per_nm2": 7.0, "range_of_their_heights_A": 4.22}, "upper Ru": {"crystal": "hcp", "surface_cells": 9, "principal_strains_in_the_plane_percent": [0.0, 0.0], "strain_along_the_normal_percent": 0.0, "least_angle_between_its_closest_rows_and_those_of_the_crystal_below_deg": 0}, "the_conductor's_atoms_at_the_join_beyond_two_perfect_faces": -2}, "resistance": {"by_method": {"r²SCAN": {"specific_resistance_fOhm_m2": 0.438, "conductance_per_fOhm_m2": 0.973, "perfect_crystal's_ballistic_conductance_per_fOhm_m2": 1.7, "percent_of_channels_reflected": 42.7, "change_in_the_resistance_on_every_other_k_point_percent": 0.1}, "PBEsol": {"specific_resistance_fOhm_m2": 0.44, "conductance_per_fOhm_m2": 0.969, "perfect_crystal's_ballistic_conductance_per_fOhm_m2": 1.69, "percent_of_channels_reflected": 42.7, "change_in_the_resistance_on_every_other_k_point_percent": 0.4}, "LAK": {"specific_resistance_fOhm_m2": 0.44, "conductance_per_fOhm_m2": 0.9753, "perfect_crystal's_ballistic_conductance_per_fOhm_m2": 1.71, "percent_of_channels_reflected": 42.9, "change_in_the_resistance_on_every_other_k_point_percent": -0.7}}, "range_across_methods_as_percent_of_their_mean": 0.4, "what_it_adds_to_a_via_of_10_by_10_nm_in_r²SCAN_ohm": 4.38}, "adhesion": {"the weakest cut": {"work_of_separation_J_m2": {"r²SCAN": 3.41, "PBEsol": 3.69, "RPBE": 2.53}, "O_atoms_on_each_half": {"lower": 2, "upper": 2}, "outer_layers_of_each_relaxed_half_ending_at_its_face": {"lower": "9 Ru / 7 Ru / 2 O", "upper": "9 Ru / 9 Ru / 2 O"}, "work_functions_of_the_parted_faces_in_r²SCAN_eV": {"lower half": 5.12, "upper half": 5.25}}}, "other_low_forms": [{"r²SCAN_energy_over_the_given_form_J_m2": 0.123, "r²SCAN_specific_resistance_fOhm_m2": 0.56}, {"r²SCAN_energy_over_the_given_form_J_m2": 0.135, "r²SCAN_specific_resistance_fOhm_m2": 0.469}], "with_copper_for_comparison": {"Cu(111) | about 7.5 O atoms per nm² | Cu(111)": {"specific_resistance_fOhm_m2": {"r²SCAN": 1.27, "PBEsol": 1.19, "LAK": 1.32}, "work_of_separation_J_m2": {"r²SCAN": 1.55, "PBEsol": 1.49, "RPBE": 0.67}}}, "bonds_and_charges_in_r²SCAN": {"O": {"its_atoms": {"O": {"atoms": 4, "mean_bader_charge_e": -0.9}}, "their_neighbours": {"O-O": {"shortest_A": 2.49}, "O-Ru": {"shortest_A": 1.96, "within_2.53_A": {"for_each_atom": 3.5, "mean_A": 2.0}}}, "the_leads'_atoms_within_its_range_of_heights": {"Ru": {"atoms": 16, "mean_bader_charge_e": 0.14}}, "the_leads'_atoms_that_it_touches_beyond_that_range": {"Ru": {"atoms": 6, "mean_bader_charge_e": 0.23}}}, "the leads' deeper relaxed planes": {"lower Ru": {"Ru": {"atoms": 15, "mean_bader_charge_e": 0.0}}, "upper Ru": {"Ru": {"atoms": 15, "mean_bader_charge_e": 0.0}}}, "net_bader_charge_e_per_nm2": {"O": -6.3}}, "notes": ["From the bottom up, the repeat's layers of atoms around the O are 9 Ru / 9 Ru / 1 O / 8 Ru / 2 O / 8 Ru / 1 O / 9 Ru / 9 Ru, with 2.1, 1.1, 1.0, 1.1, 1.1, 1.0, 1.1 and 2.1 Å between their mean heights. The plane there that the fewest bonds between the leads' atoms cross has 81% as many as in the lower crystal, counting a bond as fading from 2.72 to 3.04 Å.", "On parting, 1 Ru of the leads moved by over 1 Å (up to 2.7), and the work includes whatever that rebuilding gains."], "structure": {"about": "The relaxed slab. Its first 18 atoms and its next 18 are perfect crystal, which the lower and the upper lead continue.", "cell_A": [[8.1131, 0.0, 0.0], [-4.0565, 7.0261, 0.0], [0.0, 0.0, 33.0]], "atoms_A": [["Ru", 0.0, 0.0, 8.631], ["Ru", -1.352, 2.342, 8.631], ["Ru", -2.704, 4.684, 8.631], ["Ru", 2.704, 0.0, 8.631], ["Ru", 1.352, 2.342, 8.631], ["Ru", 0.0, 4.684, 8.631], ["Ru", 5.409, 0.0, 8.631], ["Ru", 4.057, 2.342, 8.631], ["Ru", 2.704, 4.684, 8.631], ["Ru", -2.704, 6.245, 6.5], ["Ru", 0.0, 1.561, 6.5], ["Ru", -1.352, 3.903, 6.5], ["Ru", 0.0, 6.245, 6.5], ["Ru", 2.704, 1.561, 6.5], ["Ru", 1.352, 3.903, 6.5], ["Ru", 2.704, 6.245, 6.5], ["Ru", 5.409, 1.561, 6.5], ["Ru", 4.057, 3.903, 6.5], ["Ru", -2.678, 6.233, 23.645], ["Ru", 0.027, 1.549, 23.645], ["Ru", -1.326, 3.891, 23.645], ["Ru", 0.027, 6.233, 23.645], ["Ru", 2.731, 1.549, 23.645], ["Ru", 1.379, 3.891, 23.645], ["Ru", 2.731, 6.233, 23.645], ["Ru", 5.435, 1.549, 23.645], ["Ru", 4.083, 3.891, 23.645], ["Ru", -4.03, 7.014, 25.776], ["Ru", -1.326, 2.33, 25.776], ["Ru", -2.678, 4.672, 25.776], ["Ru", -1.326, 7.014, 25.776], ["Ru", 1.379, 2.33, 25.776], ["Ru", 0.027, 4.672, 25.776], ["Ru", 1.379, 7.014, 25.776], ["Ru", 4.083, 2.33, 25.776], ["Ru", 2.731, 4.672, 25.776], ["Ru", -2.633, 6.218, 15.037], ["Ru", 0.086, 1.601, 15.066], ["Ru", -1.37, 3.914, 15.021], ["Ru", -0.101, 6.301, 15.052], ["Ru", 2.705, 1.561, 15.074], ["Ru", 1.362, 3.809, 15.066], ["Ru", 5.31, 1.622, 15.052], ["Ru", 4.116, 3.855, 15.037], ["Ru", 0.049, 0.025, 12.902], ["Ru", -1.355, 2.349, 12.89], ["Ru", -2.687, 4.675, 12.901], ["Ru", 2.707, 0.001, 12.894], ["Ru", 1.347, 2.345, 12.917], ["Ru", -0.007, 4.683, 12.89], ["Ru", 5.372, 0.022, 12.924], ["Ru", 4.057, 2.341, 12.894], ["Ru", 2.708, 4.629, 12.901], ["Ru", -2.706, 6.251, 10.756], ["Ru", 0.002, 1.562, 10.763], ["Ru", -1.351, 3.904, 10.748], ["Ru", 0.0, 6.25, 10.763], ["Ru", 2.705, 1.562, 10.732], ["Ru", 1.352, 3.902, 10.763], ["Ru", 2.704, 6.245, 10.734], ["Ru", 5.404, 1.56, 10.762], ["Ru", 4.052, 3.902, 10.757], ["Ru", -3.928, 6.959, 17.224], ["Ru", -2.679, 4.673, 17.203], ["Ru", 2.659, 0.016, 17.239], ["Ru", 1.397, 2.32, 17.256], ["Ru", -1.335, 2.425, 17.21], ["Ru", -0.06, 4.633, 17.21], ["Ru", 4.024, 2.378, 17.239], ["Ru", 2.83, 4.612, 17.225], ["Ru", -2.68, 6.233, 19.382], ["Ru", 0.033, 1.55, 19.387], ["Ru", -1.321, 3.889, 19.36], ["Ru", -0.023, 6.209, 19.375], ["Ru", 2.714, 1.559, 19.376], ["Ru", 1.382, 3.884, 19.387], ["Ru", 2.768, 6.211, 19.352], ["Ru", 5.431, 1.604, 19.375], ["Ru", 4.082, 3.893, 19.382], ["Ru", -4.03, 7.009, 21.513], ["Ru", -1.325, 2.332, 21.513], ["Ru", -2.679, 4.672, 21.544], ["Ru", -1.324, 7.009, 21.52], ["Ru", 1.378, 2.33, 21.528], ["Ru", 0.025, 4.671, 21.513], ["Ru", 1.379, 7.014, 21.543], ["Ru", 4.087, 2.331, 21.52], ["Ru", 2.736, 4.673, 21.514], ["O", 1.42, 5.551, 16.137], ["O", 2.733, 6.229, 14.026], ["O", 6.72, 0.682, 16.139], ["O", 5.407, 0.004, 18.25]]}, "run_times": ["r²SCAN relaxation of a bulk crystal, in our DFT code (2 atoms): 13 s on 8 vCPUs (AMD EPYC).", "r²SCAN relaxation of the bulk crystals on their common plane lattice, in our DFT code (2 atoms): 13 s on 8 vCPUs (AMD EPYC).", "search for the stack's forms with the learned potentials PET-MAD-XS and PET-MAD, 7 runs (92 to 93 atoms): 789 to 2,922 s each on 16 vCPUs (AMD EPYC, Intel Xeon).", "r²SCAN relaxation of the stack, in our DFT code, 14 runs (91 to 94 atoms): 17 to 26 s each on one H200.", "r²SCAN single point of a strained bulk crystal, in our DFT code (2 atoms): 27 s on 8 vCPUs (AMD EPYC).", "r²SCAN single point, in our DFT code, 5 runs (45 to 92 atoms): 27 to 51 s each on one H200.", "search for the weakest cut with the learned potentials PET-MAD-XS and PET-MAD, 2 runs (92 atoms): 204 to 214 s each on 16 vCPUs (AMD EPYC).", "r²SCAN relaxation of one of the parted halves, in our DFT code, 6 runs (45 to 47 atoms): 8 to 17 s each on one H200.", "r²SCAN relaxation of one of the parted halves, in our DFT code, 6 runs (44 to 48 atoms): 74 to 129 s each on 16 vCPUs (AMD EPYC).", "PBEsol relaxation of a bulk crystal, in our DFT code (2 atoms): 8 s on 16 vCPUs (AMD EPYC).", "PBEsol single point, in our DFT code, 3 runs (45 to 92 atoms): 17 to 28 s each on one H200.", "RPBE relaxation of a bulk crystal, in our DFT code (2 atoms): 6 s on 16 vCPUs (AMD EPYC).", "RPBE single point, in our DFT code, 3 runs (45 to 92 atoms): 17 to 25 s each on one H200.", "r²SCAN transmission in our DFT code, 2 runs (191 atoms): 107 to 114 s each on one H200.", "PBEsol transmission in our DFT code (191 atoms): 101 s on one H200.", "LAK transmission in our DFT code (191 atoms): 115 s on one H200.", "r²SCAN transmission in our DFT code (191 atoms): 116 s on one H100."]}